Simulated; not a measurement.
{"formula": "Mg2ZrZn6", "space_group": "P6/mmm", "property": "Bader charges", "method": {"name": "r²SCAN, with Bader's analysis of the density", "program": "our DFT code", "known_error": "In our tests on over 100 crystals, our DFT code's and VASP's mean charges of an element differed by 0.01 e in the median, and by about 0.3 e at most, in perchlorates, where our DFT code's match a calculation with all the electrons."}, "notes": ["A Bader charge is not an oxidation state: in a salt it's usually smaller, and in an alloy it also counts how the atoms share the space.", "Our own script averages the atoms' charges, and gives any maximum of the density on a bond between two like atoms of a non-metal or metalloid to those atoms.", "Electrons between the atoms, as in an electride, count as an atom's unless the density has a maximum there."], "values": {"mean_charges_e": {"Mg": 1.56, "Zr": 1.22, "Zn": -0.72}, "mean_basin_volumes_Å3": {"Mg": 6.4, "Zr": 15.7, "Zn": 20.2}}, "structure": {"cell": {"a": 7.616, "c": 2.98}, "sites": [["Mg", "2c", "1/3", "2/3", 0], ["Zr", "1a", 0, 0, 0], ["Zn", "6k", 0.3343, 0, 0.5]], "relaxed_in": "r²SCAN", "starting_structure": "a calculated one from the Alexandria database"}, "ground_state": {"method": "r²SCAN", "program": "our DFT code", "energy_above_hull_meV_per_atom": 83, "magnetic_order": "none"}, "run_times": {"this_property": ["Our DFT code, r²SCAN single point with Bader charges (9 atoms, 833 k-points): 21 s on 4 vCPUs (AMD EPYC)."]}}